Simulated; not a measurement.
{"formula": "Li2W(PO4)2", "space_group": "P2_1/c", "property": "magnetic ordering temperature, exchange couplings and magnons", "method": {"name": "r²SCAN+U (U = 3 eV on W) fit to collinear orders' energies, with a classical Monte Carlo", "program": "The DFT code and UppASD 6.0.2", "known_error": "On oxides and fluorides with a U it was mostly too low, and came within a quarter of the measured ordering temperature for 7 of 9 in our first test but only 1 of 11 in a second, where it gave 0.1 to 2 times the measured one, and it was far too high for a ferromagnetic iodide."}, "notes": ["The couplings are from the energies of collinear orders, with the relaxed crystal held. 17 runs were made, in cells of up to 52 atoms. The k-meshes have 20 to 45 points.", "The Curie–Weiss temperature is much rougher than an ordering temperature, and can have the wrong sign where couplings compete.", "A coupling's neighbours are the number of such pairs that an atom of its first site has, on average.", "With the same couplings, quantum spins S would have mean-field and Curie–Weiss temperatures (S + 1)/S times as large as these classical ones.", "With a U the couplings and magnons may still be too strong. Classical spins order too low, which can hide that in the temperature.", "The values leave out spin–orbit coupling.", "The remaining notes are on the crystal's structure and ground state.", "The gap in r²SCAN+U may be too narrow, but a U on Mo or W can also open a gap in a crystal that is really a metal.", "The magnetic orders were compared without spin–orbit coupling, which is strong on W, and can change which is lowest.", "r²SCAN+U can choose the wrong magnetic order, or give one to a crystal that really has none."], "caution": "The crystal's structure or ground state is in some doubt; see the notes after the results.", "structure": {"cell": {"a": 5.07, "b": 7.934, "c": 8.959, "beta": 122.21}, "sites": [["Li", "4e", 0.0157, 0.1277, 0.4121], ["W", "2a", 0, 0, 0], ["P", "4e", 0.3363, 0.195, 0.801], ["O", "4e", 0.1926, 0.0721, 0.6529], ["O", "4e", 0.2036, 0.123, 0.2368], ["O", "4e", 0.2714, 0.157, 0.9474], ["O", "4e", 0.3016, 0.6957, 0.6108]], "relaxed_in": "r²SCAN+U (U = 3 eV on W)", "starting_structure": "a calculated one from the Alexandria database"}, "values": {"curie_temperature_K": 9.1, "mean_field_temperature_K": 12, "curie_weiss_temperature_K": 12, "model_keeps_the_order": true, "magnon_bandwidth_meV": 4.6, "spin_wave_stiffness_meV_Å2": 17, "exchange_stiffness_pJ_per_m": 0.09, "mean_spins_with_what_they_induce_μB": {"W": 2.0}, "chief_couplings": [{"pair": "W–W", "distance_Å": 5.07, "neighbours": 2, "J_meV": 0.42}, {"pair": "W–W", "distance_Å": 5.98, "neighbours": 4, "J_meV": 0.24}, {"pair": "W–W", "distance_Å": 6.11, "neighbours": 4, "J_meV": 0.31}]}, "ground_state": {"method": "r²SCAN+U", "program": "dft", "energy_above_hull_meV_per_atom": 5, "magnetic_order": "ferromagnetic"}, "notes_on_the_results": {"notes": ["They are fitted to E = −Σ J e·e over pairs of unit vectors, so a positive J favours parallel spins. There are 6 couplings, out to 9.0 Å, which take in those of longer bonds. Of the couplings, 3 are too small to tell from none, and taken as none. The fit misses the energies by 0.01 meV per spin, where those energies span 2.2 meV per spin.", "All of one atom's couplings add up to: W +3.06 meV.", "In the model this order is stable against every small turn, so no spiral, canting or other order lies lower.", "The magnons are from linear spin-wave theory without anisotropy. Their stiffness is the geometric mean of three principal values that run from 15 to 19 meV Å².", "The remaining notes are on the crystal's structure and ground state.", "Learned potentials relaxed some other structures of this formula and put them higher, and DFT didn't calculate them, so one may still be lower."]}, "run_times": {"this_property": ["r²SCAN+U single point, 17 runs (spin-polarised): from 9 s (26 atoms, 45 k-points) to 52 s (52 atoms, 20 k-points) on 16 vCPUs, summing to 6.9 min.", "UppASD, classical Heisenberg Monte Carlo temperature scan with the model's ground state and spin waves (2 spins and 10 couplings per cell, supercells of some thousands of spins): 14 s on 16 vCPUs (Intel Xeon).", "Together these used 1.9 vCPU-hours."]}}